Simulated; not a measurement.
{"formula": "C10H12O14Y2", "space_group": "P-1", "property": "dielectric response", "method": {"name": "r²SCAN perturbation theory for the field, and r²SCAN+rVV10 finite displacements for the vibrations, at 0 K", "program": "dft"}, "notes": ["Harmonic stretches of bonds to H lie several per cent above the real ones.", "Any group that turns in the real crystal, and would add to the static permittivity, is held here in one orientation.", "The indices and the reflectance, at normal incidence, hold well below the gap and above the vibrations, and the polarisability is by Clausius and Mossotti's relation. A single permittivity is a mean over directions, and the single index and the reflectance follow from the mean electronic permittivity. The principal indices are listed lowest first, and the birefringence is their spread.", "Tensors have x along a and y in the plane of a and b, and a Born tensor is that of the atom at its site's listed position, with a row for each direction of the field. An element's sites are numbered in the structure's order.", "The listed frequencies are harmonic, at Γ and transverse, with each degenerate set given once. Stability away from Γ wasn't calculated.", "The remaining notes are on the crystal's structure and ground state.", "The gap in r²SCAN+rVV10 is typically 20 to 30% too narrow, by our tests."], "structure": {"cell": {"a": 6.579, "b": 7.424, "c": 7.952, "alpha": 100.81, "beta": 102.55, "gamma": 100.72}, "sites": [["Y", "2i", 0.0375, 0.1162, 0.2988], ["H", "2i", 0.2061, 0.4861, 0.0632], ["H", "2i", 0.3686, 0.147, 0.0945], ["H", "2i", 0.3563, 0.6356, 0.9636], ["H", "2i", 0.4235, 0.6942, 0.3668], ["H", "2i", 0.4455, 0.4473, 0.7462], ["H", "2i", 0.5154, 0.2186, 0.291], ["C", "2i", 0.1215, 0.5371, 0.5162], ["C", "2i", 0.1485, 0.759, 0.0946], ["C", "2i", 0.2999, 0.6301, 0.0822], ["C", "2i", 0.3394, 0.1603, 0.7321], ["C", "2i", 0.4823, 0.6734, 0.2484], ["O", "2i", 0.0516, 0.7956, 0.9539], ["O", "2i", 0.12, 0.8227, 0.2433], ["O", "2i", 0.2014, 0.7018, 0.6127], ["O", "2i", 0.2029, 0.0919, 0.5814], ["O", "2i", 0.2191, 0.4288, 0.446], ["O", "2i", 0.3143, 0.0873, 0.859], ["O", "2i", 0.3664, 0.1773, 0.2192]], "relaxed_in": "r²SCAN+rVV10", "starting_structure": "a measured one from the Crystallography Open Database"}, "values": {"static_permittivity": 5.47, "electronic_permittivity": 2.67, "ionic_permittivity": 2.81, "refractive_index": 1.63, "principal_refractive_indices": [1.596, 1.622, 1.682], "birefringence": 0.085, "reflectance_below_the_gap": 0.058, "electronic_polarisability_Å3_per_formula_unit": 30.9, "static_permittivity_tensor": [[4.27, -0.25, -0.61], [-0.25, 5.02, 0.52], [-0.61, 0.52, 7.13]], "electronic_permittivity_tensor": [[2.58, -0.03, 0.04], [-0.03, 2.63, 0.07], [0.04, 0.07, 2.8]], "born_charges_e": [{"site": "Y", "mean": 3.92, "tensor": [[3.44, -0.35, -0.05], [-0.03, 4.12, -0.01], [-0.19, 0.18, 4.19]]}, {"site": "H1", "mean": 0.08, "tensor": [[0.03, -0.01, -0.03], [0.03, 0.12, 0], [-0.03, -0.01, 0.09]]}, {"site": "H2", "mean": 0.63, "tensor": [[0.31, -0.01, -0.11], [-0.04, 0.42, -0.05], [-0.08, -0.07, 1.17]]}, {"site": "H3", "mean": 0.02, "tensor": [[-0.01, -0.02, 0.04], [0.05, 0.13, 0.04], [0.07, 0.07, -0.06]]}, {"site": "H4", "mean": 0.1, "tensor": [[0.13, 0.02, -0.06], [-0.05, 0.17, -0.09], [0, -0.1, 0.01]]}, {"site": "H5", "mean": 0.06, "tensor": [[-0.03, 0.07, -0.06], [0.04, 0.07, -0.07], [-0.06, -0.02, 0.15]]}, {"site": "H6", "mean": 0.67, "tensor": [[0.92, 0.14, 0.44], [0.21, 0.48, 0.17], [0.43, 0.12, 0.6]]}, {"site": "C1", "mean": 1.55, "tensor": [[1.3, -0.33, -0.31], [-0.53, 2.04, 1.14], [-0.43, 1.13, 1.32]]}, {"site": "C2", "mean": 1.78, "tensor": [[1.4, -0.81, -0.25], [-0.78, 0.98, -0.09], [0.01, -0.53, 2.95]]}, {"site": "C3", "mean": -0.12, "tensor": [[-0.13, 0.31, 0.04], [0.16, -0.26, 0], [-0.04, -0.03, 0.04]]}, {"site": "C4", "mean": 1.7, "tensor": [[1.11, 0.9, 0.51], [0.67, 1.45, -0.46], [0.51, -0.24, 2.52]]}, {"site": "C5", "mean": -0.12, "tensor": [[-0.04, -0.35, 0.19], [-0.1, -0.34, 0.03], [0.02, -0.02, 0.02]]}, {"site": "O1", "mean": -1.64, "tensor": [[-1.0, 0.41, -0.26], [0.3, -1.23, 0.53], [-0.63, 1.08, -2.7]]}, {"site": "O2", "mean": -1.46, "tensor": [[-1.23, 0.58, 0.46], [0.45, -1.2, -0.22], [0.76, -0.44, -1.94]]}, {"site": "O3", "mean": -1.5, "tensor": [[-1.33, 0.19, 0.02], [0.04, -1.83, -0.89], [-0.09, -0.93, -1.34]]}, {"site": "O4", "mean": -1.65, "tensor": [[-1.19, -0.42, -0.62], [-0.28, -1.12, 0.33], [-0.82, -0.13, -2.63]]}, {"site": "O5", "mean": -1.38, "tensor": [[-1.24, 0.28, 0.26], [0.62, -1.72, -0.68], [0.47, -0.67, -1.17]]}, {"site": "O6", "mean": -1.41, "tensor": [[-1.0, -0.45, -0.12], [-0.52, -1.32, 0.34], [0.17, 0.65, -1.91]]}, {"site": "O7", "mean": -1.23, "tensor": [[-1.42, -0.15, -0.09], [-0.23, -0.97, -0.03], [-0.08, -0.04, -1.3]]}], "infrared_active_frequencies_cm-1": [64, 82, 126, 142, 160, 170, 172, 182, 199, 210, 212, 221, 246, 258, 279, 306, 332, 346, 412, 447, 479, 536, 559, 602, 610, 658, 674, 728, 746, 806, 898, 924, 980, 1005, 1084, 1194, 1233, 1313, 1346, 1351, 1384, 1436, 1456, 1470, 1542, 1584, 1652, 1684, 3040, 3067, 3100, 3122, 3421, 3480], "permittivity_that_each_adds": [0.59, 0.03, 0.15, 0.01, 0.05, 0.06, 0.2, 0.04, 0.15, 0.01, 0.18, 0.07, 0.11, 0.3, 0.12, 0.11, 0.02, 0.07, 0.01, 0.01, 0.02, 0.02, 0.04, 0.04, 0.03, 0.07, 0.02, 0.0, 0.01, 0.01, 0.01, 0.01, 0.0, 0.0, 0.0, 0.01, 0.0, 0.01, 0.01, 0.0, 0.01, 0.0, 0.03, 0.02, 0.04, 0.05, 0.01, 0.03, 0.0, 0.0, 0.0, 0.0, 0.01, 0.01], "other_optical_frequencies_cm-1": [64, 78, 90, 108, 127, 131, 156, 164, 182, 190, 196, 207, 214, 225, 237, 254, 280, 311, 331, 352, 458, 516, 533, 564, 603, 606, 631, 663, 686, 721, 744, 856, 900, 918, 925, 982, 1005, 1087, 1203, 1239, 1317, 1353, 1391, 1428, 1452, 1470, 1488, 1553, 1597, 1640, 1669, 3038, 3068, 3100, 3123, 3423, 3477], "highest_polar_longitudinal_frequency_cm-1": 3505}, "ground_state": {"method": "r²SCAN+rVV10", "program": "dft", "energy_above_hull_meV_per_atom": 83, "magnetic_order": "none"}, "notes_on_the_results": {"notes": ["Of the 2.81 that the ions add to the mean permittivity, 0.59 comes from the vibration at 64 cm⁻¹ (kinetic energy 73% O and 19% C) and 0.30 from that at 258 cm⁻¹ (41% O, 31% Y and 22% C). The polar vibrations' mean frequency, weighted by what each adds and taken over inverse squares, is 122 cm⁻¹.", "The lowest optical vibration's kinetic energy is 46% O, 25% Y and 24% C, and the highest one's 93% H.", "The structure's symmetry forbids piezoelectricity."], "on_the_method": {"known_error": "In our tests against measurements, in r²SCAN, electronic permittivities of main-group and closed-shell compounds were typically 4% too high (65 crystals), and static ones under 20 were 4% off (85, mostly measured at room temperature), but no tested crystal was molecular or hydrogen-bonded."}}, "run_times": {"this_property": ["r²SCAN+rVV10 finite-difference Γ-point phonons with their ground state (38 atoms, 36 k-points): 10 min on 16 vCPUs (Intel Xeon).", "r²SCAN DFPT permittivity and Born charges with their ground state (38 atoms, 36 k-points, further k-points of its own for the field's response): 15 s on 16 vCPUs (AMD EPYC).", "Together these used 2.9 vCPU-hours."]}}